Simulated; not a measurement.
{"formula": "NaCaUCl6", "space_group": "P-31c", "property": "magnetic ordering temperature, exchange couplings and magnons", "method": {"name": "r²SCAN+U (U = 1 eV on uranium) fit to collinear orders' energies, with a classical Monte Carlo", "program": "The DFT code and UppASD 6.0.2", "known_error": "Our tests had too few crystals with such spins to give its error."}, "notes": ["These values belong to the calculated collinear order, which may well not be the real one, and another order would have others.", "The couplings are from the energies of collinear orders, with the relaxed crystal held. 9 runs were made, in cells of up to 36 atoms. The k-meshes have 8 to 32 points.", "The remaining notes are on the crystal's structure and ground state.", "The ground state's moments on uranium are the spins alone, without the orbital moments that spin–orbit coupling brings. The real moments on uranium, and their order, may be quite different, or they may vanish.", "In our tests on UO₂, CeO₂ and CeF₃, the gap in r²SCAN+U was about 1 to 3 eV too narrow (against the measured gaps in Chen and Kaltsoyannis, J. Phys. Chem. C 126, 11426, 2022; Lukens et al., Chemical Science, 2023; and Itoh et al., Journal of Luminescence, 2009).", "With spin–orbit coupling a gap in r²SCAN+U is usually too narrow, so it needn't be nearer the real one than the gap without.", "r²SCAN+U can choose the wrong magnetic order, or give one to a crystal that really has none."], "caution": "Some of these results are doubtful; see the notes after them.", "structure": {"cell": {"a": 7.077, "c": 12.137}, "sites": [["Na", "2b", 0, 0, 0], ["Ca", "2c", "1/3", "2/3", 0.25], ["U", "2d", "2/3", "1/3", 0.25], ["Cl", "12i", 0.0043, 0.3468, 0.1271]], "relaxed_in": "r²SCAN+U (U = 1 eV on uranium)", "starting_structure": "a calculated one from the Alexandria database"}, "values": {"curie_temperature_K": null}, "ground_state": {"method": "r²SCAN+U", "program": "dft", "energy_above_hull_meV_per_atom": 43, "magnetic_order": "ferromagnetic", "kind_of_order_is_decided_in_this_method": false}, "notes_on_the_results": {"notes": ["Because of the f moments of U, none of the figures below is given as a value.", "They are fitted to E = −Σ J e·e over pairs of unit vectors, so a positive J favours parallel spins. There are 2 couplings, out to 7.3 Å, which take in those of longer bonds. The fit misses the energies by 0.00 meV per spin, where those energies span 0.04 meV per spin. The spins are U 3.0 μB, by the orders' net moments. Spin–orbit coupling is left out, and the functional describes the f moments of U badly, so what follows may be far from the truth.", "No coupling reaches 0.01 meV, so its spins are as good as free, and there are no values.", "The remaining notes are on the crystal's structure and ground state.", "The magnetic order is undecided, since the lowest states are too close to rank with confidence. The spins lie 7.1 Å or more apart and hardly couple, so they would be paramagnetic at all but the lowest temperatures.", "The gap depends on the order: in r²SCAN+U and on the same k-points, another state, with opposed spins and no net moment, has a gap that is 0.06 eV wider."]}, "run_times": {"this_property": ["r²SCAN+U single point, 2 runs (18 atoms, 32 k-points, spin-polarised): 70 to 82 s each on 4 vCPUs (Intel Xeon).", "r²SCAN+U single point, 7 runs (36 atoms, spin-polarised): from 31 s (12 k-points) to 1.8 min (8 k-points) on 16 vCPUs (Intel Xeon), summing to 6.0 min.", "Together these used 1.8 vCPU-hours."]}}